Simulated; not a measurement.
{"formula": "LaPdGa2Al", "space_group": "I-4m2", "property": "plasma frequency and Fermi velocity", "method": {"name": "r²SCAN", "program": "The DFT code and BoltzTraP2 26.3.1", "known_error": "In our tests on 28 metals, its plasma frequencies missed the measured ones by 13% in the median and were mostly too high, most of all in the magnets Fe and FeSn, at 1.7 and 2.6 times the measured."}, "notes": ["BoltzTraP2 interpolated the bands from 187 irreducible k-points. The sums over the Fermi surface are at 300 K, without spin–orbit coupling. The plasma frequency is Drude's, unscreened. All electrons are taken to have one mean free path λ, which isn't calculated. Correlations that make electrons heavier are left out."], "structure": {"cell": {"a": 4.247, "c": 10.929}, "sites": [["La", "2a", 0, 0, 0], ["Pd", "2c", 0, 0.5, 0.25], ["Ga", "4e", 0, 0, 0.384], ["Al", "2d", 0, 0.5, 0.75]], "relaxed_in": "r²SCAN", "starting_structure": "a calculated one from the Alexandria database"}, "values": {"plasma_frequency_eV": 4.58, "rms_fermi_velocity_1e5_m_per_s": 6.14, "resistivity_times_mean_free_path_1e-16_ohm_m2": 15.3, "lowest_plasma_frequency_eV": 4.46, "highest_plasma_frequency_eV": 4.82, "resistivity_times_mean_free_path_along_best_axis_1e-16_ohm_m2": 13.1, "resistivity_times_mean_free_path_along_worst_axis_1e-16_ohm_m2": 16.7}, "ground_state": {"method": "r²SCAN", "program": "dft", "energy_above_hull_meV_per_atom": 89, "magnetic_order": "none"}, "notes_on_the_results": {"notes": ["The plasma frequency is 4.46 eV in the ab plane and 4.82 along c, with a root mean square of 4.58. On their own k-mesh, these sums have 0.42 states per eV and atom at the Fermi level.", "The resistivity times λ is 16.7 × 10⁻¹⁶ Ω m² in the ab plane and 13.1 along c, with a harmonic mean of 15.3."]}, "run_times": {"this_property": ["r²SCAN single point with band energies, 3 runs (5 atoms, 512 k-points): from 13 s (bands at 89 k-points) to 28 s (bands at 320 k-points) on 4 vCPUs (AMD EPYC), summing to 59 s.", "BoltzTraP2, band interpolation and Boltzmann transport, 2 runs (5 atoms, 3 bands): 6 s (89 irreducible k-points) and 6 s (187 irreducible k-points) on 4 vCPUs (Intel Xeon).", "Together these used 4.7 vCPU-minutes."]}}